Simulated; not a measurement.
{"formula": "ScZr2As2", "space_group": "P4/mbm", "property": "optical response and colour of a metal", "method": {"name": "r²SCAN", "program": "dft", "known_error": "In our tests on 21 metals, its reflectance near 633 nm missed the measured one by 4 percentage points in the median, but by 19 to 28 in copper, TiN and AuAl₂, and in an earlier test by 38 in VN."}, "notes": ["The spectrum is that of independent particles, without local fields or spin–orbit coupling. The free electrons' damping isn't calculated, but taken as 0.1 eV. The transitions between bands are smeared by 0.1 eV, and their lifetimes, which would smooth peaks and dips, are left out.", "A reflectance is a flat surface's at normal incidence, and the colour is that of its mirror reflection in daylight. They and ε are means over polarisations. The film is free-standing and has that mean ε, and the sunlight is AM1.5G. The sphere is far smaller than the wavelength, and a value for a range is a mean over photon energy.", "The lowest plasmon is taken as the first energy at which ε₁ rises through zero with an ε₂ under 2, or under 5 if that zero is sharp. The strongest peak of energy loss can lie far higher. Over 8 eV ε₁ often grazes zero, so the plasmon can be many eV wide, and another zero could have counted. Its energy hasn't been tested against measurement."], "values": {"unscreened_plasma_energy_of_free_electrons_eV": 1.92, "least_unscreened_plasma_energy_over_polarisations_eV": 1.39, "polarisation_of_plasmon_and_onset": "along c", "lowest_plasmon_eV": 18.26, "interband_onset_eV": null, "reflectance_percent": {"450 nm": 43, "550 nm": 46, "633 nm": 47, "650 nm": 47}, "permittivity_at_633_nm": {"ε1": 5.9, "ε2": 17}, "interband_ε2": {"0.5 eV": 31, "0.75 eV": 36, "1 eV": 34, "1.25 eV": 27, "1.5 eV": 23, "2 eV": 17, "3 eV": 14, "5 eV": 10}, "colour_CIELAB": {"L*": 73, "a*": 0, "b*": 3, "C*": 3}, "sunlight_absorbed_by_an_opaque_piece_percent": 50, "daylight_through_a_10_nm_film_percent": 27, "width_of_hyperbolic_range_eV": 0.0, "absorption_of_a_small_sphere_in_water_um2_per_um3": {"400 to 700 nm": 13, "700 to 1350 nm": 5.1}, "mean_interband_ε2_from_800_to_2500_nm": 31}, "structure": {"cell": {"a": 7.302, "c": 3.65}, "sites": [["Sc", "2a", 0, 0, 0], ["Zr", "4h", 0.1528, 0.6528, 0.5], ["As", "4g", 0.3534, 0.8534, 0]], "relaxed_in": "r²SCAN", "starting_structure": "a calculated one from the Alexandria database"}, "ground_state": {"method": "r²SCAN", "program": "dft", "energy_above_hull_meV_per_atom": 78, "magnetic_order": "none"}, "notes_on_the_results": {"notes": ["The free electrons' plasma energy is 1.92 eV (1.4 across c and 2.7 along c). The plasmon is given for light polarised along c, where the crystal conducts best. That polarisation's ε₁ first rises through zero at 0.46 eV, but with an ε₂ of 23 that is too damped to count as a plasmon. The lowest zero that is sharp, or has little loss, is the plasmon at 18.26 eV.", "Up to 8 eV, the mean ε₂ of the transitions between bands has a local peak of 38 at 0.8 eV. For light polarised along c, the ε₂ of the transitions between bands is already over 1 at 0.3 eV, the lowest energy that is looked at, so no onset is given. A clear window, in which it stays under 1 just above the plasmon, is looked for only where the plasmon lies under 5 eV.", "The absorption of a small sphere of it in water has no strong, clear peak between 0.5 and 5 eV, but rises to 43 μm² per μm³ by 5 eV. The sphere's plasmon needs ε₁ near −3.5 and a small ε₂.", "From 0.3 eV, the lowest energy that is looked at, to 0.45 eV, ε₁ is negative for one polarisation and positive for another, and that is the widest of several such stretches. But to count as hyperbolic it has to be larger in size than ε₂ in both, and no such range is 0.05 eV wide. Within that stretch it comes nearest at 0.30 eV, where ε is 33 + 36i across c and −41 + 46i along c."]}, "run_times": {"this_property": ["r²SCAN single point with independent-particle optics (10 atoms, 300 k-points, 150-point k-mesh for the optics, 153 bands, k·p interpolation between the k-points): 43 s on 4 vCPUs (AMD EPYC)."]}}